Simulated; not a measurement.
{"formula": "BaSi2P2", "space_group": "P4_2mc", "property": "band gap under pressure", "method": {"name": "r²SCAN, from cells of slightly less and more volume with the shape and atoms relaxed, at 0 K", "program": "dft", "known_error": "In our tests of r²SCAN on nine mostly stiff crystals without moments, the gap's dE/d ln V was on average 1.0 eV from the measured one and its dE/dP 7 meV per GPa, though a soft crystal's error per GPa can be many times that."}, "structure": {"cell": {"a": 7.509, "c": 8.347}, "sites": [["Ba", "2a", 0, 0, 0], ["Ba", "2c", 0, 0.5, 0.0302], ["Si", "4e", 0.1671, 0.5, 0.6136], ["Si", "4e", 0.3347, 0.5, 0.3704], ["P", "8f", 0.2382, 0.257, 0.7578]], "relaxed_in": "r²SCAN", "starting_structure": "a guess, made by putting other elements into another crystal's structure, and relaxing or resizing it with learned potentials"}, "values": {"gap_slope_with_pressure_meV_per_GPa": -27.5, "gap_slope_with_log_volume_eV": 1.71, "least_direct_gap_slope_with_log_volume_eV": 1.9, "hydrostatic_bulk_modulus_GPa": 62.0}, "ground_state": {"method": "r²SCAN", "program": "dft", "energy_above_hull_meV_per_atom": 0, "band_gap_eV": 0.96, "magnetic_order": "none"}, "notes_on_the_results": {"notes": ["With 2% less and more volume (steps of 0.02 in ln V), and the shape and atoms relaxed, the pressure changes by +1.30 and −1.18 GPa, which is a bulk modulus of 62.0 GPa. Each 1% of volume changes a by 0.34% and c by 0.32%.", "The r²SCAN gap changes by −35 meV when squeezed and by +34 meV when stretched, so dE/d ln V is 1.71 eV and dE/dP is −27.5 meV per GPa.", "The least direct gap changes by −39 meV when squeezed and by +37 meV when stretched, so its dE/d ln V is 1.90 eV and its dE/dP is −30.6 meV per GPa.", "The remaining notes are on the crystal's structure and ground state.", "At its size, the gap in r²SCAN is typically 20 to 40% too narrow, by our tests, and can be under half the real one."]}, "run_times": {"this_property": ["r²SCAN relaxation in a fixed cell, 5 runs (20 atoms, 5×5×5 k-mesh): from 14 s (2 steps) to 26 s (5 steps) on 16 vCPUs (AMD EPYC), summing to 99 s.", "r²SCAN single point with band energies, 3 runs (20 atoms, bands at 21 k-points): from 10 s (3×3×3 k-mesh) to 14 s (48 k-points) on 16 vCPUs (AMD EPYC), summing to 36 s.", "Together these used 36 vCPU-minutes."]}}